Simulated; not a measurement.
{"formula": "PbCrF4", "space_group": "I4/mcm", "property": "orbital make-up of the electronic states", "method": {"name": "r²SCAN+U (U = 1 eV on Cr), with Löwdin's projections of the states", "program": "our DFT code", "known_error": "In our tests on eleven compounds of Cr to Ni, VASP's U, which acts on other orbitals than our DFT code's, gave the d states 1 to 9 points more of the valence edge, in one made the lowest empty state another band's, and moved the d states' centre up by up to 0.4 eV and the anion's p down by up to 0.6 in the five where those were compared, while another choice of orbitals often changes a share by 10 to 60% of itself."}, "notes": ["Our DFT code projects the states on free atoms' orbitals, made orthogonal by Löwdin's method, and our own script averages over energy, so counts and shares are approximate.", "A shell's centre is the mean energy of the middle 80% of its filled states, over all its element's atoms, and its marks are the means around their 10% and 90% points. Its count includes its share of the bonds, so a formally empty shell has one too.", "What a shell has below the lowest energy that is counted, as in the 2s bands of N, O and F, is left out, so its count can be short.", "Energies are from the valence-band top, and states are counted down to −12 eV, or −17 for Pb 6s. A shell may have gaps between its marks, so its centre is a mean and needn't be a level. Weight in a distant band can pull a mark far out, and the centre too.", "The U lowers the filled states of the shell that it acts on and raises the empty ones, so these figures depend on its size.", "The shares of the highest filled and the lowest empty state are means over any states that are degenerate with them. Those within 0.3 eV can differ, since a flatter band nearby can outweigh that state.", "The rest of the states lies in shells that aren't named, such as most elements' outer s, or in no orbital, as between the atoms. Most metals' empty p shells aren't projected on, so their neighbours' counts and shares take in part of that weight.", "These states are calculated without spin–orbit coupling, which would split Pb 6p.", "The remaining notes are on the crystal's structure and ground state.", "In our tests on five chlorides and bromides, the gap in r²SCAN with a U was up to 1.5 eV too narrow. We have tested no fluoride, whose gap may be several eV too narrow.", "With spin–orbit coupling a gap in r²SCAN+U is usually too narrow, so it needn't be nearer the real one than the gap without.", "r²SCAN+U can choose the wrong magnetic order, or give one to a crystal that really has none."], "caution": "The crystal's structure or ground state is in some doubt; see the notes after the results.", "values": {"filled_shells": {"Pb 6s": {"electrons_per_atom": 1.9, "centre_eV": -6.37, "lower_mark_eV": -8.6, "upper_mark_eV": -2.6}, "Pb 6p": {"electrons_per_atom": 0.6, "centre_eV": -5.8, "lower_mark_eV": -6.5, "upper_mark_eV": -3.8}, "Cr 3d": {"electrons_per_atom": 4.3, "centre_eV": -1.04, "lower_mark_eV": -5.6, "upper_mark_eV": -0.1}, "F 2p": {"electrons_per_atom": 5.6, "centre_eV": -5.09, "lower_mark_eV": -6.4, "upper_mark_eV": -3.7}}, "shares_within_0.3_eV_of_the_valence_band_top_percent": {"Cr 3d": 82, "F 2p": 9, "Pb 6p": 1, "the rest": 8}, "shares_within_0.3_eV_of_the_conduction_band_bottom_percent": {"Pb 6p": 64, "Cr 3d": 7, "F 2p": 4, "the rest": 25}, "shares_of_the_highest_filled_state_percent": {"Cr 3d": 83, "F 2p": 10, "the rest": 7}, "shares_of_the_lowest_empty_state_percent": {"Pb 6p": 65, "Cr 3d": 6, "F 2p": 3, "the rest": 26}, "other_spins_edge_below_the_valence_band_top_eV": 2.09, "other_spins_edge_above_the_conduction_band_bottom_eV": 0.3, "top_and_bottom_have_opposite_spins": true}, "structure": {"cell": {"a": 5.755, "c": 11.054}, "sites": [["Pb", "4a", 0, 0, 0.25], ["Cr", "4d", 0, 0.5, 0], ["F", "16l", 0.1746, 0.6746, 0.1235]], "relaxed_in": "r²SCAN+U (U = 1 eV on Cr)", "starting_structure": "a calculated one from the Alexandria database"}, "ground_state": {"method": "r²SCAN+U", "program": "our DFT code", "energy_above_hull_meV_per_atom": 38, "magnetic_order": "ferromagnetic", "kind_of_order_is_decided_in_this_method": false}, "notes_on_the_results": {"notes": ["The remaining notes are on the crystal's structure and ground state.", "The crystal's relaxation began in space group C2/c with 12 atoms in the primitive cell, and ended within 0.03 Å of the higher symmetry of space group I4/mcm.", "The magnetic order is undecided, since the lowest states are too close to rank with confidence.", "The gap depends on the order: in r²SCAN+U and on the same k-points, another state, with opposed spins and no net moment, has a gap that is 0.14 eV wider.", "The electrons with a U may settle in several states, and this is the lowest that a search found in this cell."]}, "run_times": {"this_property": ["Our DFT code, r²SCAN+U single point with density of states (12 atoms, 5×5×5 k-mesh, 11×11×11 k-mesh for the density of states, spin-polarised): 63 s on 16 vCPUs (Intel Xeon)."]}}